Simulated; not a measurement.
{"formula": "C20H44Li2N4", "space_group": "P-1", "property": "Bader charges", "method": {"name": "r²SCAN+rVV10, with Bader's analysis of the density", "program": "our DFT code", "known_error": "In our tests on over 100 crystals, our DFT code's and VASP's mean charges of an element differed by 0.01 e in the median, and by about 0.3 e at most, in perchlorates, where our DFT code's match a calculation with all the electrons."}, "notes": ["Sites are numbered by element in the order of the structure's list, and are given only where an element's atoms differ by 0.05 e or more.", "A Bader charge is not an oxidation state: in a salt it's usually smaller, and in an alloy it also counts how the atoms share the space.", "Our own script averages the atoms' charges, and gives any maximum of the density on a bond between two like atoms of a non-metal or metalloid to those atoms.", "The remaining notes are on the crystal's structure and ground state.", "The gap in r²SCAN+rVV10 is typically 20 to 30% too narrow, by our tests."], "values": {"mean_charges_e": {"Li": 0.89, "C": 0.18, "N": -1.22, "H": -0.01}, "charges_of_unlike_sites_e": {"C1": 0.41, "C2": 0.01, "C3": 0.34, "C4": 0.02, "C5": -0.03, "C6": 0.3, "C7": 0.01, "C8": 0.42, "C9": 0.31, "C10": -0.02, "N1": -1.33, "N2": -1.12, "H1": 0.02, "H2": -0.05, "H3": -0.03, "H4": -0.03, "H5": -0.02, "H6": 0.03, "H7": -0.04, "H8": 0.0, "H9": -0.03, "H10": -0.02, "H11": 0.0, "H12": -0.02, "H13": 0.03, "H14": 0.05, "H15": 0.01, "H16": -0.06, "H17": -0.02, "H18": -0.02, "H19": 0.02, "H20": -0.02, "H21": 0.01, "H22": 0.0}, "mean_basin_volumes_Å3": {"Li": 3.6, "C": 8.1, "N": 13.3, "H": 6.9}}, "structure": {"cell": {"a": 7.674, "b": 8.805, "c": 9.04, "alpha": 108.26, "beta": 111.68, "gamma": 91.66}, "sites": [["Li", "2i", 0.0519, 0.3752, 0.0087], ["C", "2i", 0.0004, 0.4388, 0.6948], ["C", "2i", 0.043, 0.2803, 0.5921], ["C", "2i", 0.0923, 0.0109, 0.9886], ["C", "2i", 0.1399, 0.8369, 0.5296], ["C", "2i", 0.1853, 0.5558, 0.8068], ["C", "2i", 0.2572, 0.2382, 0.2498], ["C", "2i", 0.2627, 0.8544, 0.4348], ["C", "2i", 0.2862, 0.6871, 0.3296], ["C", "2i", 0.3513, 0.191, 0.0186], ["C", "2i", 0.4223, 0.709, 0.2486], ["N", "2i", 0.1058, 0.5856, 0.2078], ["N", "2i", 0.1878, 0.1803, 0.0639], ["H", "2i", 0.0647, 0.9706, 0.8536], ["H", "2i", 0.0854, 0.5089, 0.4011], ["H", "2i", 0.1257, 0.3059, 0.5241], ["H", "2i", 0.1324, 0.2267, 0.6822], ["H", "2i", 0.1105, 0.9549, 0.5938], ["H", "2i", 0.1389, 0.2401, 0.2889], ["H", "2i", 0.1625, 0.6755, 0.8745], ["H", "2i", 0.1884, 0.9346, 0.0448], ["H", "2i", 0.1958, 0.9189, 0.3473], ["H", "2i", 0.2186, 0.7887, 0.6291], ["H", "2i", 0.2614, 0.5736, 0.7309], ["H", "2i", 0.2784, 0.5091, 0.9014], ["H", "2i", 0.3062, 0.1407, 0.8811], ["H", "2i", 0.3332, 0.362, 0.3018], ["H", "2i", 0.3532, 0.1608, 0.3032], ["H", "2i", 0.359, 0.6293, 0.425], ["H", "2i", 0.3651, 0.7728, 0.1592], ["H", "2i", 0.4018, 0.9268, 0.5244], ["H", "2i", 0.4165, 0.3176, 0.0637], ["H", "2i", 0.4494, 0.5925, 0.1792], ["H", "2i", 0.4605, 0.1249, 0.077], ["H", "2i", 0.4412, 0.2201, 0.6548]], "relaxed_in": "r²SCAN+rVV10", "starting_structure": "a measured one from the Crystallography Open Database"}, "ground_state": {"method": "r²SCAN+rVV10", "program": "our DFT code", "energy_above_hull_meV_per_atom": 102, "magnetic_order": "none"}, "notes_on_the_results": {"notes": ["The remaining notes are on the crystal's structure and ground state.", "Its volume ends 6% smaller than in the measured structure from which it began. The calculation leaves out thermal and zero-point expansion."]}, "run_times": {"this_property": ["Our DFT code, r²SCAN+rVV10 single point with Bader charges (70 atoms, 80 k-points): 29 s on 16 vCPUs (AMD EPYC)."]}}